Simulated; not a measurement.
{"formula": "Au2TeS", "space_group": "Cm", "property": "plasma frequency and Fermi velocity", "method": {"name": "r²SCAN+rVV10", "program": "The DFT code and BoltzTraP2 26.3.1", "known_error": "In our tests on 28 metals, its plasma frequencies missed the measured ones by 13% in the median and were mostly too high, most of all in the magnets Fe and FeSn, at 1.7 and 2.6 times the measured."}, "notes": ["BoltzTraP2 interpolated the bands from 5128 irreducible k-points. The sums over the Fermi surface are at 300 K, without spin–orbit coupling. The plasma frequency is Drude's, unscreened. All electrons are taken to have one mean free path λ, which isn't calculated. Correlations that make electrons heavier are left out."], "caution": "Some of these results are doubtful; see the notes after them.", "structure": {"cell": {"a": 8.349, "b": 3.752, "c": 6.425, "beta": 106.37}, "sites": [["Au", "2a", 0, 0, 0], ["Au", "2a", 0.5007, 0, 0.5346], ["Te", "2a", 0.6725, 0, 0.2565], ["S", "2a", 0.3514, 0, 0.7906]], "relaxed_in": "r²SCAN+rVV10", "starting_structure": "a calculated one from the Open Quantum Materials Database"}, "values": {"plasma_frequency_eV": 1.02, "rms_fermi_velocity_1e5_m_per_s": 3.39, "resistivity_times_mean_free_path_1e-16_ohm_m2": 176, "lowest_plasma_frequency_eV": 0.51, "highest_plasma_frequency_eV": 1.26, "resistivity_times_mean_free_path_along_best_axis_1e-16_ohm_m2": 123, "resistivity_times_mean_free_path_along_worst_axis_1e-16_ohm_m2": 461}, "ground_state": {"method": "r²SCAN+rVV10", "program": "dft", "energy_above_hull_meV_per_atom": 25, "magnetic_order": "none"}, "notes_on_the_results": {"notes": ["The plasma frequency is 1.26 eV at 30° from the normal to the ab plane, 1.13 along b and 0.51 at 30° from a, with a root mean square of 1.02.", "The resistivity times λ is 123 × 10⁻¹⁶ Ω m² at 33° from the normal to the ab plane, 149 along b and 461 at 33° from a, with a harmonic mean of 176.", "In this method it has few carriers, whose number rests on a slight overlap of the bands, so these figures are only rough.", "The remaining notes are on the crystal's structure and ground state.", "The ground state's bands, in r²SCAN+rVV10, touch or overlap only slightly, and that functional can close a real gap."]}, "run_times": {"this_property": ["r²SCAN+rVV10 single point with band energies (4 atoms, 480 k-points, bands at 224 k-points): 21 s on 4 vCPUs (AMD EPYC).", "r²SCAN+rVV10 single point with band energies, 7 runs (4 atoms, 480 k-points): from 9 s (bands at 614 k-points) to 30 s (bands at 2,564 k-points) on 16 vCPUs (AMD EPYC), summing to 2.0 min.", "BoltzTraP2, band interpolation and Boltzmann transport, 3 runs (4 atoms, 2 bands): from 4 s (224 irreducible k-points) to 13 s (1,675 irreducible k-points) on 4 vCPUs (AMD EPYC), summing to 21 s.", "BoltzTraP2, band interpolation and Boltzmann transport (4 atoms, 2 bands, 5,128 irreducible k-points): 66 s on 32 vCPUs (AMD EPYC).", "Together these used 71 vCPU-minutes."]}}